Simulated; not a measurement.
{"formula": "Pd2Au6Sn", "space_group": "P4_2/mnm", "property": "optical response and colour of a metal", "method": {"name": "r²SCAN", "program": "dft", "known_error": "In our tests on 21 metals, its reflectance near 633 nm missed the measured one by 4 percentage points in the median, but by 19 to 28 in copper, TiN and AuAl₂, and in an earlier test by 38 in VN."}, "notes": ["The spectrum is that of independent particles, without local fields or spin–orbit coupling. The free electrons' damping isn't calculated, but taken as 0.1 eV. The transitions between bands are smeared by 0.1 eV, and their lifetimes, which would smooth peaks and dips, are left out.", "A reflectance is a flat surface's at normal incidence, and the colour is that of its mirror reflection in daylight. They and ε are means over polarisations. The film is free-standing and has that mean ε, and the sunlight is AM1.5G. The sphere is far smaller than the wavelength, and a value for a range is a mean over photon energy.", "r²SCAN puts the filled d bands of Au too high, so any transitions from them begin too low, in a true metal by some tenths of an eV.", "The lowest plasmon is taken as the first energy at which ε₁ rises through zero with an ε₂ under 2, or under 5 if that zero is sharp."], "structure": {"cell": {"a": 8.672, "c": 4.153}, "sites": [["Pd", "4f", 0.3605, 0.3605, 0], ["Au", "4g", 0.3093, 0.6907, 0], ["Au", "8i", 0.0168, 0.3336, 0], ["Sn", "2a", 0, 0, 0]], "relaxed_in": "r²SCAN", "starting_structure": "a calculated one from the Alexandria database"}, "values": {"unscreened_plasma_energy_of_free_electrons_eV": 5.4, "least_unscreened_plasma_energy_over_polarisations_eV": 4.8, "polarisation_of_plasmon_and_onset": "along c", "lowest_plasmon_eV": null, "interband_onset_eV": null, "reflectance_percent": {"450 nm": 49, "550 nm": 55, "633 nm": 65, "650 nm": 66}, "permittivity_at_633_nm": {"ε1": -8.7, "ε2": 11}, "interband_ε2": {"0.5 eV": 138, "0.75 eV": 64, "1 eV": 31, "1.25 eV": 16, "1.5 eV": 13, "2 eV": 10, "3 eV": 9.9, "5 eV": 5.7}, "plasmonic_quality_−ε1/ε2_at_633_nm": 0.81, "colour_CIELAB": {"L*": 80, "a*": 4, "b*": 7, "C*": 9}, "sunlight_absorbed_by_an_opaque_piece_percent": 30, "daylight_through_a_10_nm_film_percent": 37, "width_of_hyperbolic_range_eV": 0.0, "absorption_of_a_small_sphere_in_water_um2_per_um3": {"400 to 700 nm": 24, "700 to 1350 nm": 3.6}, "mean_interband_ε2_from_800_to_2500_nm": 44}, "ground_state": {"method": "r²SCAN", "program": "dft", "energy_above_hull_meV_per_atom": 32, "magnetic_order": "none"}, "notes_on_the_results": {"notes": ["The free electrons' plasma energy is 5.40 eV (4.8 across c and 6.4 along c). The plasmon is given for light polarised along c, where the crystal conducts best. That polarisation's ε₁ first rises through zero at 5.05 eV, but with an ε₂ of 5.5 that is too damped to count as a plasmon. That polarisation has no plasmon up to 24 eV.", "For light polarised along c, the ε₂ of the transitions between bands is already over 1 at 0.3 eV, the lowest energy that is looked at, so no onset is given.", "The absorption of a small sphere of it in water has no strong, clear peak between 0.5 and 5 eV, but rises to 69 μm² per μm³ by 5 eV. The sphere's plasmon needs ε₁ near −3.5 and a small ε₂.", "From 7.33 eV to 8 eV, the highest that is looked at, ε₁ is negative for one polarisation and positive for another, and that is the widest of several such stretches. But to count as hyperbolic it has to be larger in size than ε₂ in both, and no such range is 0.05 eV wide. Within that stretch it comes nearest at 7.80 eV, where ε is −0.44 + 4.1i across c and 0.29 + 4.1i along c."]}, "run_times": {"this_property": ["r²SCAN single point with independent-particle optics (18 atoms, 192 k-points, 96-point k-mesh for the optics, 280 bands, k·p interpolation between the k-points): 4.7 min on 4 vCPUs (Intel Xeon)."]}}